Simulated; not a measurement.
{"formula": "AgIr(SO4)2", "space_group": "C2/m", "property": "band gap under pressure", "method": {"name": "r²SCAN, from cells of slightly less and more volume with the shape and atoms relaxed, at 0 K", "program": "dft", "known_error": "In our tests of r²SCAN on nine mostly stiff crystals without moments, the gap's dE/d ln V was on average 1.0 eV from the measured one and its dE/dP 7 meV per GPa, though a soft crystal's error per GPa can be many times that."}, "notes": ["The slopes leave out spin–orbit coupling, which can change them.", "The remaining notes are on the crystal's structure and ground state.", "r²SCAN puts Cu's and Ag's filled d levels too high, so such a compound's gap is typically 0.8 to 1.5 eV too narrow, and can close."], "caution": "Some of these results are doubtful; see the notes after them.", "structure": {"cell": {"a": 7.971, "b": 5.164, "c": 7.334, "beta": 93.21}, "sites": [["Ag", "2a", 0, 0, 0], ["Ir", "2c", 0, 0, 0.5], ["S", "4i", 0.3666, 0, 0.7143], ["O", "4i", 0.2544, 0, 0.5464], ["O", "4i", 0.2884, 0, 0.8865], ["O", "8j", 0.0209, 0.2643, 0.2932]], "relaxed_in": "r²SCAN", "starting_structure": "a calculated one, made by putting other elements into a structure from the Materials Project or the Crystallography Open Database and relaxing it with the learned potential PET-OMat"}, "values": {"gap_slope_with_pressure_meV_per_GPa": 22.6, "gap_slope_with_log_volume_eV": -1.02, "least_direct_gap_slope_with_log_volume_eV": -1.14, "hydrostatic_bulk_modulus_GPa": 45.2}, "ground_state": {"method": "r²SCAN", "program": "dft", "energy_above_hull_meV_per_atom": 0, "band_gap_eV": 2.18, "band_gap_with_spin_orbit_eV": 2.17, "magnetic_order": "none"}, "notes_on_the_results": {"notes": ["With 2% less and more volume (steps of 0.02 in ln V), and the shape and atoms relaxed, the pressure changes by +0.97 and −0.84 GPa, which is a bulk modulus of 45.2 GPa. Each 1% of volume changes a by 0.40%, b by 0.06% and c by 0.49%, and the angles too.", "The r²SCAN gap changes by +21 meV when squeezed and by −20 meV when stretched, so dE/d ln V is −1.02 eV and dE/dP is 22.6 meV per GPa.", "The least direct gap changes by +22 meV when squeezed and by −24 meV when stretched, so its dE/d ln V is −1.14 eV and its dE/dP is 25.3 meV per GPa.", "Its elastic constants didn't settle whether the structure is mechanically stable, and these results are for it with its symmetry kept."]}, "run_times": {"this_property": ["r²SCAN relaxation in a fixed cell, 9 runs (12 atoms, 288 k-points): from 10 s (3 steps) to 37 s (4 steps) on 16 vCPUs, summing to 3.0 min.", "r²SCAN single point with band energies, 3 runs (12 atoms, 64 k-points, bands at 43 k-points): 10 s each on 4 vCPUs (AMD EPYC), summing to 30 s.", "Together these used 50 vCPU-minutes."]}}